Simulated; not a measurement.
{"formula": "Cs2NaPCl6", "space_group": "Fm-3m", "property": "orbital make-up of the electronic states", "method": {"name": "r²SCAN+rVV10, with Löwdin's projections of the states", "program": "our DFT code", "known_error": "In our tests on 61 crystals, our DFT code and VASP agreed within 0.05 eV on a centre and 1 point on a share nine times in ten, but another choice of orbitals often changes a share by 10 to 60% of itself, and typically moves a centre by 0.1 eV, or by 0.3 for an early metal's d and 0.7 for a metal's p."}, "notes": ["Our DFT code projects the states on free atoms' orbitals, made orthogonal by Löwdin's method, and our own script averages over energy, so counts and shares are approximate.", "A shell's centre is the mean energy of the middle 80% of its filled states, over all its element's atoms, and its marks are the means around their 10% and 90% points. Its count includes its share of the bonds, so a formally empty shell has one too.", "Energies are from the valence-band top, and states are counted down to −17 eV. A shell may have gaps between its marks, so its centre is a mean and needn't be a level. Weight in a distant band can pull a mark far out, and the centre too.", "The shares of the highest filled and the lowest empty state are means over any states that are degenerate with them. Those within 0.3 eV can differ, since a flatter band nearby can outweigh that state.", "The rest of the states lies in shells that aren't named, such as most elements' outer s, or in no orbital, as between the atoms. Most metals' empty p shells aren't projected on, so their neighbours' counts and shares take in part of that weight.", "The empty d shell of Cs isn't projected on, so the other atoms' shares take in part of that weight.", "These states are calculated without spin–orbit coupling, which would split Cs 5p.", "The remaining notes are on the crystal's structure and ground state.", "The gap of a halide in r²SCAN+rVV10 is typically 25 to 35% too narrow, by our tests."], "values": {"filled_shells": {"Cs 5p": {"electrons_per_atom": 6.0, "centre_eV": -6.81, "lower_mark_eV": -6.9, "upper_mark_eV": -6.4}, "P 3p": {"electrons_per_atom": 2.3, "centre_eV": null, "lower_mark_eV": null, "upper_mark_eV": -4.6}, "Cl 3p": {"electrons_per_atom": 5.5, "centre_eV": -2.25, "lower_mark_eV": -4.5, "upper_mark_eV": -1.2}}, "shares_within_0.3_eV_of_the_valence_band_top_percent": {"Cl 3p": 73, "the rest": 27}, "shares_within_0.3_eV_of_the_conduction_band_bottom_percent": {"P 3p": 54, "Cl 3p": 21, "the rest": 25}, "shares_of_the_highest_filled_state_percent": {"Cl 3p": 74, "the rest": 26}, "shares_of_the_lowest_empty_state_percent": {"P 3p": 54, "Cl 3p": 17, "the rest": 29}}, "structure": {"cell": {"a": 10.309}, "sites": [["Cs", "8c", 0.25, 0.25, 0.25], ["Na", "4a", 0, 0, 0], ["P", "4b", 0.5, 0.5, 0.5], ["Cl", "24e", 0.2651, 0, 0]], "relaxed_in": "r²SCAN+rVV10", "starting_structure": "a calculated one from the Alexandria database"}, "ground_state": {"method": "r²SCAN+rVV10", "program": "our DFT code", "energy_above_hull_meV_per_atom": 33, "magnetic_order": "none"}, "notes_on_the_results": {"notes": ["Part of P 3p lies far down, among the s bands, which pull its lower mark down to −14.7 eV, and can pull its centre too, which comes out at −5.89 eV, so neither is given as a value.", "The highest energy at which Cs 5p holds most of the states is −6.70 eV, and the next band begins 1.60 eV above that."]}, "run_times": {"this_property": ["Our DFT code, r²SCAN+rVV10 single point with density of states (10 atoms, 5×5×5 k-mesh, 10×10×10 k-mesh for the density of states): 16 s on 16 vCPUs (Intel Xeon)."]}}